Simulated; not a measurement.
{"formula": "TlInP2Se6", "space_group": "P-1", "property": "relaxed structure and ground state", "method": {"name": "BEEF-vdW", "program": "VASP 6.6.1", "in_general": "The crystal is relaxed with density functional theory in VASP, a plane-wave PAW code, using BEEF-vdW, a nonlocal van der Waals functional that was trained on molecules, solids and surfaces, with spin. DFT starts from a learned potential's guess (PET-MAD or PET-OMat) where that lies near the starting structure, and from the starting structure too where the guess goes far. A few collinear magnetic orders are tried wherever a moment survives, and the relaxation keeps the starting symmetry unless such an order lowers it. All this is at 0 K, for perfectly ordered crystals, without zero-point energy, spin–orbit coupling or a Hubbard U. VASP gives the energies, forces and stresses, and our own optimiser moves the atoms and the cell, with the stress corrected for the finite cutoff.", "caveats": ["Spin–orbit coupling, which is left out, may narrow this gap. In our tests on 202 insulators with thallium, pooled over methods from PBE and r²SCAN to hybrids and G₀W₀, it took 0.15 eV off the gap in the median, and up to 1.0."]}, "values": {"volume_Å3_per_atom": 30.49, "density_g_per_cm3": 4.66, "formation_energy_eV_per_atom": -0.293, "band_gap_eV": 1.35, "least_direct_gap_eV": 1.56, "magnetic_order": "none"}, "structure": {"cell": {"a": 6.661, "b": 8.095, "c": 12.496, "alpha": 101.86, "beta": 93.71, "gamma": 110.7}, "sites": [["Tl", "2i", 0.1759, 0.3134, 0.0348], ["In", "2i", 0.2917, 0.0713, 0.5906], ["P", "2i", 0.0873, 0.674, 0.2954], ["P", "2i", 0.1988, 0.9468, 0.2471], ["Se", "2i", 0.0333, 0.268, 0.5399], ["Se", "2i", 0.0922, 0.9814, 0.7694], ["Se", "2i", 0.169, 0.5292, 0.8294], ["Se", "2i", 0.3232, 0.9185, 0.0917], ["Se", "2i", 0.3753, 0.5992, 0.3132], ["Se", "2i", 0.458, 0.1441, 0.3887]], "relaxed_in": "BEEF-vdW", "starting_structure": "a measured one from the Crystallography Open Database", "before_relaxation": {"space_group": "P-1", "cell": {"a": 6.431, "b": 7.5, "c": 12.124, "alpha": 100.55, "beta": 93.74, "gamma": 113.45}, "sites": [["Tl", "2i", 0.1888, 0.3281, 0.0387], ["In", "2i", 0.2938, 0.0696, 0.5937], ["P", "2i", 0.066, 0.6531, 0.2967], ["P", "2i", 0.1999, 0.946, 0.2467], ["Se", "2i", 0.0563, 0.285, 0.5373], ["Se", "2i", 0.0946, 0.9807, 0.7765], ["Se", "2i", 0.2043, 0.5604, 0.8306], ["Se", "2i", 0.329, 0.9095, 0.0897], ["Se", "2i", 0.3573, 0.5744, 0.3171], ["Se", "2i", 0.4689, 0.1586, 0.39]]}}, "measured": ["Measured at 175 K: a = 6.431 Å, b = 7.500 Å, c = 12.124 Å, α = 100.55°, β = 93.74° and γ = 113.45° (McGuire et al., Chemistry of Materials, 2005; COD 4000513). The relaxed volume is 17.0% larger. In the measured cell, the relaxed fractional coordinates put every atom within 0.25 Å of its measured place."], "notes_on_the_results": {"notes": ["Relaxed TlInP₂Se₆: space group P-1, 20 atoms in the primitive cell, 30.49 Å³ per atom, 4.66 g/cm³", "Neighbours: Tl has 7 Se at 3.28 to 3.85 Å [1 more Se at 4.22 Å]. In has 6 Se at 2.76 to 2.91 Å [InSe₆ octahedron, angles 83 to 102°]. P1 and P2 have 3 Se at 2.16 to 2.28 Å and 1 P at 2.29 Å. Se1 and Se6 have 1 P at 2.27 to 2.28 Å and 2 In at 2.84 to 2.91 Å. Se2 has 1 P at 2.22 Å, 1 In at 2.77 Å (P–Se–In 103°) and 2 Tl at 3.68 and 3.85 Å. Se3 has 1 P at 2.16 Å and 2 Tl at 3.39 and 3.40 Å. Se4 has 1 P at 2.16 Å and 2 Tl at 3.28 and 3.84 Å. Se5 has 1 P at 2.22 Å, 1 In at 2.76 Å (P–Se–In 103°) and 1 Tl at 3.62 Å. The shortest Tl–P distance is 3.89 Å.", "The strongest bonds, judged by their lengths, form layers, and the shortest contact between those is Se–Se at 3.51 Å.", "DFT ends in this structure both from the starting structure and from a learned potential's guess.", "Formation energy: −0.293 eV per atom, from hcp Tl (space group P6_3/mmc), tetragonal In (space group I4/mmm), black P (space group Cmce; measured enthalpies usually start from red P or else from white P, which lies higher) and trigonal Se (space group P3_121).", "Magnetism: no moments survive from a start with parallel spins.", "Band gap (BEEF-vdW): 1.35 eV, indirect, from a point near k = (0.4, −0.15, 0.4) to the zone-boundary point k = (0, 0, 0.5). The least direct gap is 1.56 eV, at the zone-boundary point k = (0, 0, 0.5). Spin–orbit coupling, which is left out, may narrow this gap. In our tests on 202 insulators with thallium, pooled over methods from PBE and r²SCAN to hybrids and G₀W₀, it took 0.15 eV off the gap in the median, and up to 1.0. Here k is in the reciprocal axes of the conventional cell."]}, "run_times": {"this_calculation": ["VASP, BEEF-vdW single point, 2 runs (20 atoms, 12 k-points, spin-polarised, light settings): 2.1 to 2.3 min each on 32 vCPUs (AMD EPYC).", "The learned potential PET-OMat, finite-difference Hessian to precondition DFT's relaxation, 4 runs (20 atoms): 13 to 16 s each on 4 vCPUs (AMD EPYC), summing to 58 s.", "VASP, BEEF-vdW relaxation, 4 runs (20 atoms): from 2.9 min (6 k-points, 3 steps) to 14 min (40 k-points, 3 steps) on 32 vCPUs (AMD EPYC), summing to 31 min.", "VASP, BEEF-vdW single point with band energies (20 atoms, 18 k-points, bands at 170 k-points): 18 min on 32 vCPUs (AMD EPYC).", "Together these used 28 vCPU-hours."]}}